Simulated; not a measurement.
{"formula": "GaAlSb2", "space_group": "P-4m2", "property": "a calculation that gave no result", "of": {"calculation": "a search for hops corrected by DFT", "settings": {"ion": "Sb", "by": "interstitial", "charge": 0, "directions": 3}}, "method": {"name": "a search for hops corrected by DFT, for the crystal as relaxed in r²SCAN+rVV10", "program": "UPET 0.3.1, and the DFT code"}, "notes": ["The remaining notes are on the crystal's structure and ground state.", "Without spin–orbit coupling, a narrow gap in r²SCAN+rVV10 of a compound of Sb, Te, Hg or Tl can be too wide as well as too narrow.", "With spin–orbit coupling a gap in r²SCAN+rVV10 is usually too narrow, so it needn't be nearer the real one than the gap without."], "caution": "Some of these results are doubtful; see the notes after them.", "structure": {"cell": {"a": 4.338, "c": 6.129}, "sites": [["Ga", "1a", 0, 0, 0], ["Al", "1c", 0.5, 0.5, 0.5], ["Sb", "2g", 0, 0.5, 0.2487]], "relaxed_in": "r²SCAN+rVV10", "starting_structure": "an ordered model of a disordered alloy, made by putting other elements into a structure from the Materials Project or the Crystallography Open Database and relaxing it with the learned potential PET-OMat"}, "ground_state": {"method": "r²SCAN+rVV10", "program": "dft", "energy_above_hull_meV_per_atom": 4, "magnetic_order": "none"}, "notes_on_the_results": {"notes": ["No barrier is given for interstitial Sb in a neutral cell in all three directions, since DFT didn't settle the saddle in 10 steps from the learned potential's structure. The search ran in the learned potential PET-MAD, in a supercell of 64 atoms that repeats every 12.3 Å, with the crystal's lattice held. The supercell is neutral, but its interstitial may pass charge to the crystal's bands, and a real one may be charged. As the potential relaxes it in this supercell, without DFT, the interstitial can rest in several forms. Form A is a pair of Sb atoms 2.77 Å apart that share one Sb site. Form B, which is 0.22 eV higher, is at (0.32, 0.06, 0.13), with 1 Ga at 2.51 Å and 2 Sb at 2.79 Å (1 atom of Ga has moved 1.1 Å). Form C, which is 0.29 eV higher, is a pair of Sb atoms 2.75 Å apart that share one Sb site. Form D, which is 0.44 eV higher, is at (0.50, 0.00, 0.25), with 2 Al at 2.81 Å and 2 Ga at 2.87 Å. In r²SCAN+rVV10, form A is the lowest, and form C is 0.31 eV higher, form B is 0.37 eV higher and form D is 1.30 eV higher. Energies are counted from the interstitial's lowest form, and the potential's values, in the same supercell, are in brackets. Those, and the lengths of the hops, come from structures that the potential relaxed and DFT didn't. The interstitial's hops calculated in r²SCAN+rVV10 are one from form A to form B, in which 2 atoms move together, by 1.96 and 1.52 Å, with its saddle at 0.29 eV (0.47); one from form C to form B, in which 2 atoms move together, by 1.67 and 1.49 Å, at 0.43 eV (0.60); one from form C to form B, in which 2 atoms move together, by 1.66 and 1.49 Å, at 0.49 eV (0.64); one from form C to form C, in which 3 atoms move together, by 1.55, 1.49 and 1.49 Å, at 0.59 eV (0.73); one from form C to form D, in which 2 atoms move together, by 2.39 and 1.50 Å, at 0.61 eV (0.72); one from form B to form D, of 1.09 Å, at 1.27 eV (0.58); one from form C to form D, in which 2 atoms move together, by 2.44 and 1.50 Å, at 1.56 eV (0.68); one from form A to form A, in which 3 atoms move together, by 2.16, 1.52 and 1.51 Å, at 1.62 eV (0.66). DFT's steps broke off before they had settled the saddle at 1.27 eV and the saddle at 1.56 eV, so each of those energies is only the last step's, and is no result. The potential's own energies, on structures that it relaxed and DFT didn't, give 0.66 eV in this supercell. DFT has no energy for the saddle that limits the path, and each figure that it has comes from a run that broke down, so it is no result. For such a defect a potential can be much farther from DFT than for a simple ion in a salt. In the supercell the potential has 0.47 eV for the saddle that limits its own easiest path, and on the same structures, with no atom moved, a second potential, PET-OMat, has 0.26 eV.", "In hindsight, the atoms don't move in step in the hop whose moves are 2.16, 1.52 and 1.51 Å, though they're said to move together. At the top of its path, at least one of them has under a third of the fastest one's pace, for the length of its move."]}, "run_times": {"this_calculation": ["The learned potential PET-MAD, relaxations and nudged elastic bands for an interstitial's hops (65 atoms, at least 27 paths, minima and saddles relaxed again with 321 atoms): 41 min on 16 vCPUs (AMD EPYC).", "The learned potential PET-MAD, finite-difference Hessian to precondition DFT's steps, 12 runs (65 atoms): 36 to 48 s each on 4 vCPUs (Intel Xeon), summing to 8.5 min.", "r²SCAN+rVV10 single point, 59 runs (65 atoms, 4 k-points, spin-polarised): 29 to 63 s each on 16 vCPUs, summing to 41 min.", "Together these used 23 vCPU-hours."]}}